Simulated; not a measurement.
{"formula": "Ba4Eu4Zn3PtO15", "space_group": "P6_3mc", "property": "band gap", "method": {"name": "HSE06, without phonons or spin–orbit coupling", "program": "dft", "known_error": "We have no test on trivalent europium, whose empty 4f level may set the gap, and in our tests on three chalcogenides of divalent europium, whose gaps start from 4f levels, HSE06 was 1 to 1.5 eV narrower than the measured gap."}, "notes": ["The least direct gap is taken within one spin.", "HSE06 with spin–orbit coupling isn't set up here for magnets.", "Spin–orbit coupling, which is left out, splits a partly filled f shell, and may change this gap markedly.", "The remaining notes are on the crystal's structure and ground state.", "r²SCAN puts Eu's filled 4f levels too high, which narrows the gap of a compound of divalent Eu or closes it, and its volume can be 5% too small. It also binds trivalent Eu too weakly, by about 0.6 eV for each Eu atom beyond its usual error, in our test against measurement.", "The ground state's band edges weren't searched for again with spin–orbit coupling, so its gap with that may be too wide. The ground state's two gaps alone don't show whether spin–orbit coupling has inverted the bands.", "r²SCAN can choose the wrong magnetic order, or give one to a crystal that really has none."], "caution": "The crystal's structure or ground state is in some doubt; see the notes after the results.", "values": {"band_gap_eV": 1.98, "gap_type": "indirect, but nearly direct", "valence_top_at": "L", "conduction_bottom_at": "M", "least_direct_gap_eV": 2.0, "least_direct_gap_at": "L", "band_gap_with_spin_orbit_eV": null}, "structure": {"cell": {"a": 11.644, "c": 6.744}, "sites": [["Ba", "2b", "1/3", "2/3", 0], ["Ba", "6c", 0.1714, 0.8286, 0.3245], ["Eu", "2a", 0, 0, 0.5012], ["Eu", "6c", 0.4791, 0.5209, 0.6745], ["Zn", "6c", 0.1721, 0.8279, 0.8379], ["Pt", "2b", "1/3", "2/3", 0.4805], ["O", "6c", 0.0837, 0.9163, 0.7342], ["O", "6c", 0.2509, 0.7491, 0.653], ["O", "6c", 0.4162, 0.5838, 0.3195], ["O", "12d", 0.0572, 0.3961, 0.9663]], "relaxed_in": "r²SCAN", "starting_structure": "a measured one from the Crystallography Open Database"}, "ground_state": {"method": "r²SCAN", "program": "dft", "energy_above_hull_meV_per_atom": 7, "band_gap_eV": 0.12, "band_gap_with_spin_orbit_eV": 0.06, "magnetic_order": "ferromagnetic", "kind_of_order_is_decided_in_this_method": false}, "notes_on_the_results": {"notes": ["Both edges belong to the majority spin.", "The remaining notes are on the crystal's structure and ground state.", "Its Eu has a moment of about 6 μB, which marks it as trivalent, or nearly so. The real trivalent ion has no moment in its ground state, since its orbital moment, which is left out here, cancels its spin. r²SCAN also puts its one empty majority-spin 4f level at or just above the Fermi level, which closes any real gap or makes it far too narrow.", "The magnetic order is undecided, since an order that lay near or below parallel spins in rougher runs has no final run on this structure.", "A distortion to a lower symmetry shifts atoms by up to 0.04 Å, which is averaged out in the structure that is given."]}, "run_times": {"this_property": ["HSE06 single point with band energies (54 atoms, 9 k-points, bands at 5 k-points, spin-polarised): 3.9 min on 32 vCPUs (AMD EPYC)."]}}